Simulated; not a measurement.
{"formula": "LiPuBr3", "space_group": "P2_1/m", "property": "magnetic ground state among collinear orders", "method": {"name": "r²SCAN+rVV10", "program": "dft", "known_error": "On compounds of Ce, Yb and the actinides in our tests, it told rightly whether a magnet has a net moment or is an antiferromagnet in 29 of 41, and gave moments to 30 of 43 that have no magnetic order."}, "notes": ["The moments are spins alone, and a site's is that within a sphere whose radius is about 0.4 of its atom's shortest bond.", "The values with spin–orbit coupling rest on a further run, with no atom moved and the spins started along c. All the others leave it out. A small change in an actinide's spin doesn't show that the coupling matters little.", "A partly filled 5f shell has several states in r²SCAN, and a calculation can end in one that is up to 0.1 eV per atom above the lowest, with another gap and another ranking of the magnetic orders. In our tests, r²SCAN put plutonium's dihalides, Pu₂Cl₅ and Pu₂Br₅ 50 to 150 meV per atom below mixtures of the metal and the trihalide. That is doubtful, since a study of the phase diagram of Pu and PuCl₃ found no lower chloride (Los Alamos report LADC-5728).", "The moments on plutonium are the spins alone, without the orbital moment, which opposes the spin and is usually as large or larger. The real moments on plutonium, and their order, may be quite different, or they may vanish. With five 5f electrons plutonium's real moment is about 1 μB at most, and with six it is zero, so a larger spin here doesn't mean a larger real moment.", "r²SCAN puts the filled 5f levels of plutonium too high and the empty ones too low, so the real gap may be much wider than r²SCAN's, as it was by 1.5 to 2 eV in our tests of three dioxides.", "The ground state's two gaps alone don't show whether spin–orbit coupling has inverted the bands."], "caution": "Some of these results are doubtful; see the notes after them.", "values": {"magnetic_order": "ferromagnetic", "kind_of_order_is_decided_in_this_method": false, "net_moment_μB_per_formula_unit": 6.0, "magnetisation_T": 0.48, "site_moments_μB": {"Pu": 5.29}, "with_spin_orbit": {"sizes_of_spin_moments_μB": {"Pu": 5.1}, "net_spin_moment_μB_per_formula_unit": 5.86}, "without_it_on_the_same_k_points": {"sizes_of_spin_moments_μB": {"Pu": 5.29}, "net_spin_moment_μB_per_formula_unit": 6.0}}, "structure": {"cell": {"a": 7.423, "b": 4.018, "c": 9.787, "beta": 93.83}, "sites": [["Li", "2e", 0.1141, 0.25, 0.3972], ["Pu", "2e", 0.4225, 0.25, 0.8505], ["Br", "2e", 0.079, 0.25, 0.6599], ["Br", "2e", 0.4322, 0.25, 0.3374], ["Br", "2e", 0.7823, 0.25, -0.0021]], "relaxed_in": "r²SCAN+rVV10", "starting_structure": "a calculated one from the Alexandria database"}, "ground_state": {"method": "r²SCAN+rVV10", "program": "dft", "energy_above_hull_meV_per_atom": 50}, "notes_on_the_results": {"notes": ["By their coarse meshes of k-points, the list's energies can be several meV off.", "The magnetic order is undecided, since the lowest states are too close to rank with confidence. One of them has opposed spins and no net moment, and the values are for another.", "This is the lowest state found from 11 collinear starts. The list's distances and energies, per Pu, are from rougher runs with fewer k-points, on the structure relaxed from parallel spins. With the full k-points, and relaxed only where that promised a gain, the best other state lies within 0.1 meV per Pu of it. The list leaves out further states, from +91 up."]}}